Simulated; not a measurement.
{"film": "amorphous In–W oxide (In:W = 5:1)", "defect": "one added H", "series": "Added H atoms in amorphous In–W oxide (In:W = 5:1), from site to site", "method": "Plane-wave PAW DFT in our DFT code, at the one k-point (¼, ¼, ¼) and at the film's own fixed lattice. r²SCAN found the structures, with the middle of a smooth cutoff at 330 eV in the searches and then at 540 eV. HSE06, DD-PBE0 and HISS are single points at those structures, at 510 eV. DD-PBE0 has 1/ε∞ = 0.258 of exact exchange, by the film's calculated ε∞, and HISS is a double range-separated hybrid. An even number of electrons was relaxed without spin, and then tested for a lower magnetic state in r²SCAN, but in the hybrids' single points only at saddles with a narrow gap, and where W has about a fifth or more of r²SCAN's highest filled level. \"HSE06, relaxed\" is no single point, but has each structure converged again in HSE06. At each charge DFT relaxed starting structures about the site, and for a full shell that stayed there a learned potential proposed more. The lowest form at the site was taken, which needn't be the lowest in the cell. Where hops were searched, it then settled, step by step, into any lower minimum that it reaches with its electrons kept, either over less than 0.2 eV or, if that minimum is no hop away, by a way no higher than its lowest hop. Values are for the settled form unless they say otherwise. No search was made for single electrons on one or two W ions, which r²SCAN may not hold. H was searched throughout one sphere, of radius 3.5 Å about an O, so its forms lie at different places. At +1 it's a hydroxyl. At −1 it was searched as H⁻ on metal, and separately as a hydroxyl beside two electrons that metals trap within 4.2 Å of the H, and a level takes the lower of those in each method unless it says otherwise. That second search mostly began by drawing two metals together as the O between them made way, or by making room for a lone pair on any Sn, Sb or Ge. It had no learned potential, hops or settling, so how fast its form arises is unknown, and charge 0 wasn't started from it. A formation energy has the Fermi level at the conduction edge, counts O from ½O₂ and H from ½H₂ at rest, and has Kumagai and Oba's correction for a charge's images. A level (q/q′) is the Fermi level at which those charges tie. Levels are counted from the same method's conduction edge in the perfect cell, with its atoms at rest, so a negative one is in the gap and a positive one in the band. That edge is at Γ, from a 2×2×2 mesh. Electrons that spread over more than a quarter of the atoms are the band's, and give no value. Atoms' shares and charges, lengths and harmonic wavenumbers are r²SCAN's. A free energy adds the ideal gas and three modes for each atom that comes or goes, and no other change in the film's vibrations or edges. To see whether the glass itself had relaxed, each full shell's form was undone, with any missing O put back in the best of up to 25 holes. A form one hop away wasn't, and may include such a gain. It's the end of one of the lowest few hops, and others may end lower. A metal counts as bonded to O and to H within 2.65 and 2.45 Å for In and 2.55 and 2.25 Å for W. A bond to O is broken or made if it passes that by 0.15 Å on both sides. Coordinates are in Å from the O, the vacant site, the H or the middle of two H.", "film's_making": "The film is modelled by 6 cubic and periodic cells of 165 atoms, with no surface and no hydrogen of their own. They're fully oxidised (In at +3, W at +6), so no cation dopes them, and they have no carriers. A learned potential cooled each from a melt, at 30 K/ps from 1,900 to 700 K, at no pressure. Its cations began mixed at random, and cells so small can't show whether they would separate. r²SCAN relaxed the cells to zero pressure, though a cube keeps a shear stress, mostly of 1 to 2 GPa, and aged them: it put a vacancy (neutral, and +2) or a proton at each O, or a hydride beside each metal atom, relaxed, undid that and relaxed again, and kept forms that were over 0.04 eV lower with no O–O or metal–metal bond. A wider search can still find lower ones. A sputtered or ALD film isn't made so, and its structure may differ.", "known_errors": "A random sample of defects was repeated, across some tens of amorphous oxides of In or Sn with various other cations. At the same structures, 34 r²SCAN levels differed in VASP by 0.03 eV, and 70 formation energies by 0.05 (root mean squares; 2 and 4% of the gap). From each method's conduction edge, 136 levels lay on average 0.53 eV higher in r²SCAN than in the RPA with G₀W₀'s edge, and 0.38 higher in HSE06 (20 and 14% of G₀W₀'s gap). DD-PBE0's and HISS's differed from the RPA's by 2 and 4% of it (root mean squares), though their gaps are 19 and 23% wider. None of those was a one-electron level, or that of a hydroxyl's own search. At 16 sites in ten oxides with other cations than In, Ga and Zn, about 50% more starts were added to r²SCAN's search for a hydroxyl at −1. Fourteen kept their energy within 0.05 eV. One came out 0.09 eV higher, and one 0.74 lower, which lowers its level by about a third of r²SCAN's gap. The following tests are of the same methods in amorphous In–Ga–Zn oxides. At 34 sites r²SCAN's search was repeated with twice the effort and another seed. Of their 60 forms, 49 kept their energy within 0.05 eV. Seven came out lower, by up to 0.4 eV (about 30% of r²SCAN's gap), and four higher, by up to 0.75. Forms in five compositions were relaxed again in cells eight times as large, in r²SCAN at the lower cutoff and with no new search. Some bare vacancies then gave their electrons to the band, and fell by 0.4 to 1.5 eV (30% of r²SCAN's gap or more), so the small cell can hold forms that a film wouldn't. They were all three neutral ones whose filled level lay within 0.3 eV of the conduction edge, three of 13 from there to 0.7, and seven of nine at +1 within 0.6, but none of 13 deeper forms. With electrons kept at the defect, 39 levels moved by 0.05 eV (root mean square; 4% of that gap), and 81 formation energies by 0.06, but 20 others, in which more than five atoms move over 0.5 Å, by 0.18 (15%). Those tests were made before the hydroxyl was searched at −1. With about twice the starts its energy stayed within 0.05 eV at 17 of 24 sites, fell at six, by up to 0.3 eV (about 25% of r²SCAN's gap), and rose at one, by 0.4. A site then also starts from the whole cell's other minima, which lowered about one in eight, by a median of 0.3 eV and up to 1.2. Others may be missed by as much. In cells eight times as large, 20 forms with two electrons trapped beside one H were relaxed again too. Five of the nine whose filled level lay over r²SCAN's conduction edge or within 0.3 eV of it gave them to the band, but none of 11 deeper ones. With their electrons kept, their levels moved by 0.05 eV (root mean square; 3% of r²SCAN's gap). With the hydroxyl, 13 r²SCAN levels differed in VASP by 0.02 eV (2% of the gap), and 11 lay on average 0.57 eV over the RPA's, HSE06's 0.36 over, DD-PBE0's 0.04 under and HISS's 0.06 over (19, 12, 1 and 2% of G₀W₀'s gap). The correction for images puts its whole charge at the H, which by a model of two point charges lowers its level by about 0.02 eV.", "lab_check": "Nothing that this method gives for defects in this film has been checked against measurements. Against six measured amorphous oxides with Sn or Mg, HSE06's gaps were on average 31% too narrow, and HISS's and DD-PBE0's 12 and 15% off (root mean squares). What follows is of the same method in oxides of In, Ga and Zn alone. We found no measured thermodynamic level or formation energy of this defect in an amorphous film, so those and their trends with composition are unchecked. r²SCAN and HSE06 make H a shallow donor in crystalline ZnO, In₂O₃ and β-Ga₂O₃, as H or muonium is observed to be, while DD-PBE0 and HISS put its (+1/−1) level 0.3 eV under β-Ga₂O₃'s conduction edge. In dense amorphous InGaZnO₄ each method makes the lowest H⁺ stabler than the lowest H⁻ up to the conduction edge, in all eight cells, and in HSE06 no neutral atom was stable at any of 58 sites, as measured carriers and muons imply. A hydroxyl beside two trapped electrons, which was searched after that check, is stabler than the cell's lowest H⁺ at the edge in one of them in DD-PBE0 and HISS, and in none in r²SCAN or HSE06. With no bar set, H⁻'s filled level there (at the 50 or so sites where it stood out from the valence band) was on average 27% shallower in HSE06 than a measured state that grows with H but may be OH's, and 3 to 6% deeper in HISS and DD-PBE0. Five of hydrogen's harmonic wavenumbers in crystalline ZnO and In₂O₃ were 5.3% from measured ones in r²SCAN (root mean square, with the stretches' anharmonicity taken out), which just misses our bar of 5%. HSE06's gap of amorphous InGaZnO₄ is 21% under measured ones, and DD-PBE0's and HISS's are 8 to 9% over.", "cell": {"atoms": "In50 W10 O105", "side_Å": 13.13, "film's_density_g/cm³": 6.73}, "site": "cell 3, site 64, an O that was chosen at random, apart from its cell's others", "cell's_gap_eV": {"r²SCAN": 1.88, "HSE06": 2.87, "DD-PBE0": 3.65, "HISS": 3.78, "HSE06, relaxed": 2.92}, "calculated_static_permittivity_in_the_correction": 15.1, "charges": [{"charge": "+1", "starting_structures": "56, of which 13 went to another place or bonding", "hydrogen_is": "a hydroxyl", "hydrogen": [{"nearest_O_Å": 0.973, "next_O_Å": 1.97, "between_those_O_Å": 2.74, "nearest_O's_metals": "W at 2.16 Å (6 O), In at 2.24 Å (6 O), In at 2.63 Å (6 O)", "Bader_charge_e": 0.61}], "from_the_chosen_site_Å": 3.27, "film's_change": {"furthest_move": "In by 1.95 Å", "move_over_0.5_Å": "1 In", "bonds_broken": "2 In–O", "bonds_made": "2 In–O"}, "atoms_within_3.5_Å_xyz": "H 0.00 0.00 0.00; O -0.20 0.42 -0.86; O 1.62 -0.79 0.80; O 0.81 2.46 0.98; O -2.74 -0.40 -0.26; O -0.47 -2.68 -0.71; In 1.45 0.67 -2.35; W -2.08 0.34 -1.91; In 2.44 1.22 0.84; In 1.59 -2.37 -0.66; In -2.05 -2.29 0.51; In -0.22 3.05 -0.79; O -1.92 1.65 2.09; O -0.81 1.17 -3.01; O -1.44 -1.81 2.44; O -2.18 2.42 -0.95; O 3.08 0.91 -1.08", "H's_wavenumbers_cm⁻¹": [3584, 950, 720], "formation_energy_eV": {"r²SCAN": -0.81, "HSE06": -0.6, "DD-PBE0": -0.26, "HISS": -0.31, "HSE06, relaxed": -0.55}, "of_which_the_images'_correction_in_r²SCAN_eV": 0.07}, {"charge": "0", "searched_without": "any start from the hydroxyl beside trapped electrons, which with one electron may be a form too, and the lowest", "starting_structures": "2, of which 2 gave electrons to the conduction band", "no_form": "r²SCAN found none here, and the hybrids weren't tried."}, {"charge": "−1", "searched_as": "H⁻ on metal", "starting_structures": "45, of which 8 went to another place or bonding and 11 gave electrons to the conduction band", "hydrogen_is": "H on metal", "hydrogen": [{"nearest_O_Å": 2.374, "its_metals": "W at 1.86 Å (5 O), In at 2.30 Å (5 O)", "Bader_charge_e": -0.52}], "from_the_chosen_site_Å": 2.34, "film's_change": {"furthest_move": "O by 1.34 Å", "move_over_0.5_Å": "7 O and 2 In", "bonds_broken": "4 In–O", "bonds_made": "6 In–O and 1 W–O"}, "atoms_within_3.5_Å_xyz": "H 0.00 0.00 0.00; W -0.30 -0.24 -1.82; In 1.09 -1.00 1.76; O 0.12 -1.93 -1.38; In -2.25 -0.34 0.94; O -2.16 -0.23 -1.24; O -0.75 -0.40 2.38; O -0.58 1.83 -1.68; O 1.38 0.37 -2.24; O 1.91 0.96 1.82; O -2.19 1.72 1.25; O 2.82 -1.41 0.61; O -2.13 -2.44 0.46; In -1.35 3.09 -0.06", "H's_wavenumbers_cm⁻¹": [1549, 842, 800], "highest_filled_Kohn–Sham_level_with_over_8%_on_H,_where_near_or_over_the_valence_edge_eV": {"r²SCAN": -1.79, "HSE06": -2.64, "DD-PBE0": -3.42, "HISS": -3.51, "HSE06, relaxed": -2.64}, "formation_energy_eV": {"r²SCAN": 1.34, "HSE06": 1.28, "DD-PBE0": 0.92, "HISS": 0.94, "HSE06, relaxed": 1.23}, "of_which_the_images'_correction_in_r²SCAN_eV": 0.08, "a_lower_form_one_hop_away": {"hop": "H moves among the metals", "barrier_in_r²SCAN_eV": 0.71, "formation_energy_eV": {"r²SCAN": 1.27, "HSE06": 1.19, "DD-PBE0": 0.84, "HISS": 0.91, "HSE06, relaxed": 1.17}}}, {"charge": "−1", "searched_as": "a hydroxyl beside two trapped electrons", "starting_structures": "90, of which 46 gave electrons to the conduction band, 19 went to another place or bonding and 2 trapped their charge elsewhere in the film. The structure given was relaxed from a minimum of another search in this cell", "hydrogen_is": "a hydroxyl", "hydrogen": [{"nearest_O_Å": 0.975, "next_O_Å": 2.36, "between_those_O_Å": 2.88, "nearest_O's_metals": "In at 2.22 Å (3 O), In at 2.22 Å (6 O), In at 2.39 Å (6 O)", "Bader_charge_e": 0.6}], "trapped_electrons": {"of_the_highest_filled_level": "In with 3 O has 23% (and gains 0.68 e), In with 5 O has 15% (and gains 0.45 e)", "closest_of_those_metals": "In–In at 2.86 Å, against 3.62 in the perfect film"}, "from_the_chosen_site_Å": 3.28, "film's_change": {"furthest_move": "O by 1.76 Å", "move_over_0.5_Å": "9 O and 2 In", "bonds_broken": "4 In–O", "bonds_made": "7 In–O and 1 W–O"}, "atoms_within_3.5_Å_xyz": "H 0.00 0.00 0.00; O -0.28 0.08 -0.93; O 2.16 -0.92 0.23; O -0.47 -2.21 0.79; O -0.20 -0.07 2.44; In 1.69 -0.40 -1.82; In -1.98 1.52 -0.94; In -1.16 -2.12 -1.28; O -2.41 1.22 1.25; W -0.39 -1.84 2.54; O -2.89 -1.04 -0.73; O 0.72 -2.38 -2.20; In -0.80 2.05 2.63", "H's_wavenumbers_cm⁻¹": [3614, 934, 738], "trapped_electrons'_Kohn–Sham_level_eV": {"r²SCAN": -1.18, "HSE06": -1.8, "DD-PBE0": -2.54, "HISS": -2.36, "HSE06, relaxed": -1.78}, "formation_energy_eV": {"r²SCAN": 0.27, "HSE06": 0.22, "DD-PBE0": -0.14, "HISS": 0.14, "HSE06, relaxed": 0.22}, "relaxed_at_+1,_in_r²SCAN_at_the_lower_cutoff": {"over_the_form_given_at_+1_eV": 1.03, "film's_furthest_atom_from_its_first_place_Å": 1.47}}], "level_(+1/−1)_from_the_conduction_edge_eV": {"r²SCAN": 0.54, "HSE06": 0.41, "DD-PBE0": 0.06, "HISS": 0.22, "HSE06, relaxed": 0.38}, "that_level_with_each_form_at_−1_eV": {"searched as H⁻ on metal": {"r²SCAN": 1.08, "HSE06": 0.94, "DD-PBE0": 0.59, "HISS": 0.62, "HSE06, relaxed": 0.89}, "searched as a hydroxyl beside two trapped electrons": {"r²SCAN": 0.54, "HSE06": 0.41, "DD-PBE0": 0.06, "HISS": 0.22, "HSE06, relaxed": 0.38}}, "that_level_with_the_lower_forms_one_hop_away_eV": {"r²SCAN": 0.54, "HSE06": 0.41, "DD-PBE0": 0.06, "HISS": 0.22, "HSE06, relaxed": 0.38}, "stable_charge_at_the_conduction_edge,_before_any_hop": {"r²SCAN": "+1", "HSE06": "+1", "DD-PBE0": "+1", "HISS": "+1", "HSE06, relaxed": "+1"}, "those_methods_agree_on_it": true, "notes": ["At charge +1, the film doesn't go back once the defect is undone, but in r²SCAN stays 0.41 eV over where it began.", "In the second form at −1, the film doesn't go back once the defect is undone, but in r²SCAN stays 0.68 eV over where it began."], "note_on_the_runs": "A run of rough relaxations has up to four, with the time of all and the steps of the longest.", "run_times": ["rough r²SCAN relaxations of a search, in our DFT code, 59 runs (165 to 166 atoms): 64 to 2,710 s each on 4 vCPUs (AMD EPYC, AMD EPYC 9755, Intel Xeon).", "relaxations with a learned potential, and not DFT, 2 runs (166 atoms): 9 s each on one shared H100.", "r²SCAN relaxation and single point, in our DFT code, 7 runs (165 to 166 atoms): 229 to 883 s each on 8 vCPUs (AMD EPYC, AMD EPYC 9755, Intel Xeon).", "single points in HSE06, DD-PBE0, HISS, with the search for lower states, in our DFT code, 4 runs (165 to 166 atoms): 44 to 62 s each on one H100.", "HSE06 relaxation and single point, in our DFT code, 4 runs (165 to 166 atoms): 25 to 30 s each on one H100.", "r²SCAN force constants by finite differences, in our DFT code, 3 runs (166 atoms): 257 to 595 s each on 8 vCPUs (AMD EPYC, AMD EPYC 9755).", "the molecule H₂ in each method, in our DFT code (2 atoms): 44 s on one H200.", "single points in r²SCAN, HSE06, DD-PBE0, HISS, with the search for lower states, in our DFT code (165 atoms): 134 s on one H100.", "single points in HSE06, with the search for lower states, in our DFT code (165 atoms): 40 s on one H100."]}